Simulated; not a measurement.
{"formula": "Yb2ScSbO6", "space_group": "P2_1/c", "property": "plasma frequency and Fermi velocity", "method": {"name": "r²SCAN", "program": "The DFT code and BoltzTraP2 26.3.1", "known_error": "In our tests on 28 metals, its plasma frequencies missed the measured ones by 13% in the median and were mostly too high, most of all in the magnets Fe and FeSn, at 1.7 and 2.6 times the measured."}, "notes": ["BoltzTraP2 interpolated the bands from 638 irreducible k-points. The sums over the Fermi surface are at 300 K, without spin–orbit coupling. The plasma frequency is Drude's, unscreened. All electrons are taken to have one mean free path λ, which isn't calculated. Correlations that make electrons heavier are left out.", "The remaining notes are on the crystal's structure and ground state.", "r²SCAN binds trivalent Yb too weakly, by about 0.6 eV for each Yb atom beyond its usual error, and divalent YbCl₂ by 0.4, in our tests against measurement."], "caution": "Some of these results are doubtful; see the notes after them.", "structure": {"cell": {"a": 5.499, "b": 5.703, "c": 9.616, "beta": 124.7}, "sites": [["Yb", "4e", 0.2331, 0.0561, 0.75], ["Sc", "2a", 0, 0, 0], ["Sb", "2d", 0.5, 0, 0.5], ["O", "4e", 0.1494, 0.1958, 0.4443], ["O", "4e", 0.2493, 0.708, 0.4411], ["O", "4e", 0.3656, 0.039, 0.2566]], "relaxed_in": "r²SCAN", "starting_structure": "a guess, made by putting other elements into another crystal's structure, and relaxing or resizing it with learned potentials"}, "values": {"plasma_frequency_eV": 0.63, "rms_fermi_velocity_1e5_m_per_s": 0.84, "resistivity_times_mean_free_path_1e-16_ohm_m2": 196, "lowest_plasma_frequency_eV": 0.54, "highest_plasma_frequency_eV": 0.71, "resistivity_times_mean_free_path_along_best_axis_1e-16_ohm_m2": 161, "resistivity_times_mean_free_path_along_worst_axis_1e-16_ohm_m2": 248}, "ground_state": {"method": "r²SCAN", "program": "dft", "energy_above_hull_meV_per_atom": 168, "magnetic_order": "none"}, "notes_on_the_results": {"notes": ["The plasma frequency is 0.71 eV at 2° from the normal to the ab plane, 0.62 along b and 0.54 at 2° from a, with a root mean square of 0.63. On their own k-mesh, these sums have 0.26 states per eV and atom at the Fermi level.", "The resistivity times λ is 161 × 10⁻¹⁶ Ω m² at 4° from the normal to the ab plane, 197 along b and 248 at 4° from a, with a harmonic mean of 196.", "r²SCAN puts ytterbium's filled 4f states too high, so the real crystal may be a semiconductor, with no Fermi surface.", "The remaining notes are on the crystal's structure and ground state.", "r²SCAN puts ytterbium's filled 4f states too high, which often closes a gap. In that functional the crystal's electrons nearly fill whole bands, so the real one may well be a semiconductor.", "Spin–orbit coupling takes the ground state's density of states at the Fermi level from 0.44 to 0.94 per eV per atom. So large a change may come from a sharp peak, and is then unreliable."]}, "run_times": {"this_property": ["r²SCAN single point with band energies, 5 runs (20 atoms, 200 k-points): from 32 s (bands at 88 k-points) to 65 s (bands at 320 k-points) on 16 vCPUs (Intel Xeon), summing to 3.9 min.", "BoltzTraP2, band interpolation and Boltzmann transport, 3 runs (20 atoms, 30 bands): from 6 s (88 irreducible k-points) to 12 s (638 irreducible k-points) on 4 vCPUs (Intel Xeon), summing to 25 s.", "Together these used 64 vCPU-minutes."]}}